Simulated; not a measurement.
{"formula": "La5Bi3", "space_group": "P6_3/mcm", "property": "surface energy and work function", "of": {"face": "(0 0 0 1)", "terminations": ["2 La, with La3Bi3 at 1.67 Å beneath it as cut", "La3Bi3, with 2 La at 1.68 Å beneath it as cut"]}, "method": {"name": "r²SCAN+rVV10 on a slab", "program": "dft", "known_error": "In our r²SCAN tests on four faces of Fe and Ni, work functions were 0.25 to 1.0 eV too low, and Fe's mean surface energy matched measurement; other magnets' are untested."}, "notes": ["Those differ slightly, which adds to the error of any difference between the runs, and can by itself fail a check.", "The slab was started in the crystal's magnetic order, and no other was tried at the face.", "The surface stress is rough: in our test on one face of a metal, it went from 0.8 to 1.9 N/m with the mesh and the thickness.", "The cut breaks 17.2 La–La (3.35 to 4.15 Å) and 14.8 La–Bi (3.45 to 3.59 Å) bonds per nm², for the two new faces together.", "The slab's two sides differ, so its energy and stress are their means, and any pair of numbers is in the order of the terminations.", "The slab is bare and stoichiometric. A learned potential (PET-OMat) chose its cut and starting positions, from which r²SCAN+rVV10 relaxed it, with its middle held. A reconstruction may have been missed, and no other thickness was tried.", "The values leave out spin–orbit coupling."], "caution": "The crystal's structure or ground state is in some doubt; see the notes after the results.", "values": {"mean_surface_energy_J_per_m2": 0.88, "work_function_eV": [2.63, 3.3], "mean_tensile_surface_stress_averaged_over_directions_N_per_m": 1.0, "outer_atoms_move_out_from_slab_middle_A": [{"La": -0.02}, {"La": -0.09, "Bi": -0.02}]}, "structure": {"cell": {"a": 9.688, "c": 6.7}, "sites": [["La", "4d", "1/3", "2/3", 0], ["La", "6g", 0.2522, 0, 0.25], ["Bi", "6g", 0.6156, 0, 0.25]], "relaxed_in": "r²SCAN+rVV10", "starting_structure": "a calculated one from the Materials Project", "slab": {"atoms": 32, "thickness_A": 13.4, "surface_cell": {"a": 9.69, "b": 9.69, "gamma": 120.0}}}, "ground_state": {"method": "r²SCAN+rVV10", "program": "dft", "energy_above_hull_meV_per_atom": 12, "magnetic_order": "ferromagnetic", "kind_of_order_is_decided_in_this_method": false}, "notes_on_the_results": {"notes": ["Another cut of this face gives 0.88 J/m².", "The remaining notes are on the crystal's structure and ground state.", "Learned potentials relaxed some other structures of this formula and put them higher, and DFT didn't calculate them, so one may still be lower.", "The magnetic order is undecided, since the lowest states are too close to rank with confidence. DFT often gives a metal weak moments that the real one lacks, so this one's may not be real."]}, "run_times": {"this_property": ["The learned potential PET-OMat, first guess at the structure, which DFT may not use (16 atoms): 13 s on 4 vCPUs (AMD EPYC).", "The learned potential PET-OMat, screening and relaxations of candidate slabs, 3 runs (at most 96 atoms): from 32 s (1 face) to 3.4 min (11 faces) on 16 vCPUs (AMD EPYC), summing to 4.7 min.", "r²SCAN+rVV10 relaxation in a fixed cell, 4 runs (32 atoms, spin-polarised, cell with vacuum): from 1.7 min to 9.2 min (both of those: 16 k-points, 5 steps) on 16 vCPUs (AMD EPYC), summing to 20 min.", "r²SCAN+rVV10 single point, 6 runs (spin-polarised): from 80 s (16 atoms, 360 k-points) to 7.8 min (32 atoms, 54 k-points, cell with vacuum) on 16 vCPUs (AMD EPYC), summing to 23 min.", "r²SCAN+rVV10 single point (16 atoms, 432 k-points, spin-polarised): 7 s on one H100 GPU.", "r²SCAN+rVV10 relaxation in a fixed cell (32 atoms, 16 k-points, spin-polarised, cell with vacuum, 4 steps): 13 min on 16 vCPUs (AMD EPYC).", "r²SCAN+rVV10 single point (32 atoms, 30 k-points, spin-polarised, cell with vacuum): 41 min on 16 vCPUs (AMD EPYC).", "Together these used 27 vCPU-hours and 7 s of an H100.", "These runs were for 5 cuts of its faces together."]}}